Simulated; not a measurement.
{"formula": "VCrMnAl", "space_group": "F-43m", "property": "magnetic ground state among collinear orders", "method": {"name": "r²SCAN", "program": "dft", "known_error": "On metals of V to Ni other than oxides and halides in our tests, it told rightly whether a magnet has a net moment or is an antiferromagnet in 82 of 96, made strong magnets' net moments 14% too large on average, and gave moments to 13 of 22 that have no magnetic order. Its competing phases and elements may have used one too. Put on one zero, their energies agreed within 0.13 meV per atom in nine of ten, but about one magnetic run in fifty ended in another state."}, "notes": ["The moments are spins alone, and a site's is that within a sphere whose radius is about 0.4 of its atom's shortest bond.", "Moments that are too large can reverse the polarisation's sign, as they do in iron.", "In our tests r²SCAN made most magnetic metals' net moments too large, a few by over half. A weak moment can be several times too large, and even a large one may not be real."], "caution": "Some of these results are doubtful; see the notes after them.", "structure": {"cell": {"a": 5.94}, "sites": [["V", "4a", 0, 0, 0], ["Cr", "4c", 0.25, 0.25, 0.25], ["Mn", "4d", 0.75, 0.75, 0.75], ["Al", "4b", 0.5, 0.5, 0.5]], "relaxed_in": "r²SCAN", "starting_structure": "a calculated one from the Open Quantum Materials Database"}, "values": {"magnetic_order": "ferrimagnetic", "kind_of_order_is_decided_in_this_method": true, "net_moment_μB_per_formula_unit": 3.01, "magnetisation_T": 0.67, "site_moments_μB": {"V": -1.59, "Cr": 2.22, "Mn": 2.53, "Al": -0.04}, "spin_polarisation_at_fermi_level_percent": -64, "list_of_orders": [{"order": "the ground state's order (spins opposed in all of the Cr–V pairs at 2.57 Å and none of the Cr–Mn pairs at 2.97 Å)", "energy_meV_per_magnetic_atom": 0}, {"order": "spins opposed in 3/4 of the Cr–V pairs at 2.57 Å and half of the Cr–Mn pairs at 2.97 Å (1.1 μB on V)", "energy_meV_per_magnetic_atom": 183}, {"order": "spins opposed in 2/3 of the Cr–Mn pairs at 2.97 Å (no moment on V)", "energy_meV_per_magnetic_atom": 236}]}, "ground_state": {"method": "r²SCAN", "program": "dft", "energy_above_hull_meV_per_atom": 0}, "notes_on_the_results": {"notes": ["By their coarse meshes of k-points, the list's energies can be several meV off.", "The polarisation is averaged over about 0.1 eV, and is negative since it favours the minority spin.", "Spins are opposed in all of the Cr–V pairs at 2.57 Å and in all of the Mn–V pairs at 2.57 Å.", "This is the lowest state found from 15 collinear starts. The list's distances and energies, per V or Cr or Mn atom, are from rougher runs with fewer k-points, on the structure relaxed from parallel spins. Some spins of a parallel start turned over by themselves, so there is no relaxed parallel state to compare with. The list leaves out further states, from +289 up.", "The majority spin has a gap of 0.11 eV, with the Fermi level within 0.05 eV of its upper edge."]}}